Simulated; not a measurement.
{"step": "Cu(CF3C(O)CC(CF3)O)(cod)* → Cu(cod)* + CF3C(O)CC(CF3)O*", "abbreviations": {"cod": "1,5-cyclooctadiene, C8H12"}, "face": "θ-CuAl₂(101)", "about": "Part of a network of reactions for the thermal atomic layer deposition of CuAl2 on itself. The slab was cut from the crystal at rev-vdW-DF2's lattice (a = 6.044, c = 4.870 Å), and is 6.3 Å thick, with its lowest 42% of atoms held and Al and Cu outermost. In rev-vdW-DF2 its surface energy is 20% above that of the lowest face that was tried, (001), at chemical potentials midway between those of the film's equilibria with its two neighbouring solids. In rev-vdW-DF2's tests of this slab with Cl, CO and an adatom, a finer k-mesh than the energies' moved an energy of adsorption by up to 0.03 eV (2.5%), a wider cell (where the site was the same) by 0.01 eV (1.1%), and more held layers by 0.11 eV (10.4%), where the percentages are of those energies' mean size. By rev-vdW-DF2's static energies this ending would take up more Al even at the film's Al-poor limit, so a lone fragment here binds to a face that would probably be partly covered. The film is taken to be this form of the crystal, though it may grow in another, or be amorphous.", "method": "Plane-wave PAW DFT in our DFT code. rev-vdW-DF2 made the structures and vibrations, from starts that learned potentials proposed, and r²SCAN+rVV10, optB88-vdW and RPBE are single points on those structures. optB88-vdW is close kin to rev-vdW-DF2, so their agreement shows little, and RPBE has no dispersion, so it binds large fragments too weakly. A star marks what is adsorbed. Each fragment is alone in its cell on a clean face, where a film that grows is crowded and rough. Energies are electronic, with no zero-point energy unless they say so. The slab is Al64Cu32, with its lowest 40 atoms held, in a cell of 1.88 nm² by 25 Å, with a dipole correction. Its k-mesh is 2×2 shifted for structures and 2×2 shifted for energies, which are extrapolated from a Gaussian smearing of 0.2 eV. Each energy had a search for lower electronic states. rev-vdW-DF2's also tested for a magnet, and the other methods have spin only where it found one. Wavenumbers are with the slab held still, so by the reduced mass the stretch of a bond to one of its atoms is too low, by up to about half where that atom is much the lighter. Reactants and products are each at their lowest found, and apart, from runs that aren't among those timed here. Atoms count as bonded within 1.22 times the sum of their covalent radii plus 0.1 Å, and hollows of different stacking aren't told apart.", "search": "The learned potential PET-MAD began 32 scans, and refined the lowest, which it also tried at 24 other places. Another learned potential climbed from 32 copies of the lowest tops. DFT tried 3 of the lowest paths, and a lower one may exist. Moves between sites and conformers are taken to be faster than the step. One calculator jumped between all these structures, which is the likely cause of any warning on its trajectory's energy.", "known_errors": ["Against 15 barriers of small molecules on Ru, Rh, Ir and NiAl, derived from measurements (three are those of functionals that match molecular beams, one of them RPBE), the mean absolute error was 0.41 eV (46% of the mean size) in rev-vdW-DF2, 0.50 (55%) in r²SCAN+rVV10, 0.35 (39%) in optB88-vdW and 0.16 (18%) in RPBE. On average rev-vdW-DF2 put the 7 from the gas 0.56 eV (77%) too low, the 5 splittings on the surface 0.29 eV (31%) too low and the 3 recombinations 0.28 eV (22%) too high. In rev-vdW-DF2, 29 differences between them of over 0.2 eV (0.87 on average) were 58% off, and 86% had the right sign. So rev-vdW-DF2 missed our pass mark (0.2 eV and 25%, with differences under 50% off and 85% right in sign). RPBE met it. Trends between faces are barely tested. No measured case had a halogen, a precursor or a large ligand, or was on Mo or a silicide.", "In all 26 whole reactions that were checked against tabulated enthalpies (of metal halides, carbonyls and RuO₄), all four methods put the way from the gaseous precursor to the film too far uphill, by a mean 1.6 to 1.9 eV a molecule (47% to 57% of the mean size). Their spread doesn't show this error, and how it's shared among the steps is unknown.", "A random 162 steps were searched again on PET-MAD alone, about three times as hard and from another seed. In rev-vdW-DF2 its top was over 0.1 eV lower (about 14% of a typical barrier) in 24, and that much higher in 11. Only 10 of the lower ones were converged saddles that lead to the products, and those were at most 0.5 eV lower.", "As a test of the program alone, VASP made r²SCAN+rVV10 single points on the same structures for 1099 steps of smaller fragments without spin. Its barriers differed from our DFT code's by a mean 0.004 eV (0.6% of their mean size), and by at most 0.03."], "outcome": "The top is a saddle that was converged on DFT's forces, with a negative curvature along its mode. DFT relaxations from its two sides gave the structures before and after it. Those could stop at 0.05 eV/Å, so either may be a shelf and no true minimum.", "top_above_the_reactants_eV": {"r²SCAN+rVV10": 0.24, "optB88-vdW": 0.25, "RPBE": 0.11}, "reaction_energy_eV": {"rev-vdW-DF2": -0.87, "r²SCAN+rVV10": -1.06, "optB88-vdW": -0.84, "RPBE": -0.49, "range": "0.57 eV, 70% of their mean size (0.22 eV without RPBE)", "signs": "agree"}, "rates": {"about": "By transition-state theory, at kT/h over the highest in free energy of the top and the two sides, with no tunnelling, diffusion or count of equivalent paths. Where two fragments meet, a constant is per site, and is to be multiplied by both coverages. The adsorbate's atoms vibrate harmonically on a rigid slab, with imaginary modes and those under 50 cm⁻¹ raised to that, which understates the entropy of what is loosely bound.", "°C": [200, 300, 400], "forward": {"rev-vdW-DF2_zero_point_change_to_the_top_eV": 0.02, "rev-vdW-DF2_prefactor_over_the_top_at_300_°C_per_s": "3.8e+12", "log10_rate_constant_per_s": {"rev-vdW-DF2": [10.1, 10.5, 10.8], "r²SCAN+rVV10": [9.8, 10.3, 10.6], "optB88-vdW": [9.6, 10.2, 10.5], "RPBE": [11.2, 11.5, 11.6], "range": [1.6, 1.3, 1.1], "range_without_RPBE": [0.5, 0.3, 0.3]}}, "backward": {"rev-vdW-DF2_zero_point_change_to_the_top_eV": 0.03, "rev-vdW-DF2_prefactor_over_the_top_at_300_°C_per_s": "5.7e+12", "log10_rate_constant_per_s": {"rev-vdW-DF2": [0.9, 3.0, 4.5], "r²SCAN+rVV10": [-1.5, 1.0, 2.8], "optB88-vdW": [0.7, 2.9, 4.4], "RPBE": [6.1, 7.3, 8.1], "range": [7.6, 6.3, 5.3], "range_without_RPBE": [2.4, 2.0, 1.7]}}}, "in_rev-vdW-DF2": {"apart": {"Cu(CF3C(O)CC(CF3)O)(cod)*": "Cu to 4 Al and 1 Cu; O to 1 Al (×2); C to 1 Al; C to 1 Cu", "Cu(cod)*": "Cu to 5 Al and 1 Cu", "CF3C(O)CC(CF3)O*": "O to 2 Al; C to 2 Al; C to 1 Al and 1 Cu; C to 1 Cu; O to 1 Al"}, "along_the_path": {"before": {"eV_against_the_top_on_the_structures_mesh": -0.02, "parting_Cu1–O26_Å": 2.13, "bonded": "Cu to 2 Al and 1 Cu; O to 1 Al; C to 1 Al; C to 1 Al and 1 Cu"}, "top": {"eV_against_the_top_on_the_structures_mesh": 0.0, "parting_Cu1–O26_Å": 2.23, "bonded": "Cu to 2 Al and 1 Cu; O to 1 Al; C to 1 Al; C to 1 Al and 1 Cu"}, "after": {"eV_against_the_top_on_the_structures_mesh": -0.77, "parting_Cu1–O26_Å": 3.65, "bonded": "Cu to 2 Al and 1 Cu; O to 1 Al (×2); C to 1 Al; C to 1 Al and 1 Cu"}}, "at_the_top": {"bonds_to_the_slab_Å": {"Cu1–Cu(s)": [2.49], "Cu1–Al(s)": [2.62, 2.69], "O22–Al(s)": [1.89], "C23–Al(s)": [2.34], "C24–Cu(s)": [2.15], "C24–Al(s)": [2.19]}, "own_bonds_Å": {"Cu1–C2": 2.24, "Cu1–C4": 2.26, "C2–C4": 1.37, "C4–C6": 1.5, "C6–C9": 1.55, "C9–C12": 1.5, "Cu1–C14": 2.36, "C12–C14": 1.36, "C14–C16": 1.5, "C2–C19": 1.51, "C16–C19": 1.55, "O22–C23": 1.32, "C23–C24": 1.38, "C24–C25": 1.43, "Cu1–O26": 2.23, "C25–O26": 1.27, "C25–C27": 1.55, "C27–F28": 1.36, "C27–F29": 1.36, "C27–F30": 1.35, "C23–C31": 1.52, "C31–F32": 1.35, "C31–F33": 1.36, "C31–F34": 1.36}, "bader_charge_e": -1.53, "bader_charges_e": {"Cu1": 0.17, "C2": -0.09, "C4": -0.09, "C6": 0.04, "C9": 0.05, "C12": -0.07, "C14": -0.08, "C16": 0.04, "C19": 0.05, "O22": -1.28, "C23": 0.65, "C24": -0.54, "C25": 0.83, "O26": -1.16, "C27": 1.73, "F28": -0.62, "F29": -0.65, "F30": -0.64, "C31": 1.74, "F32": -0.62, "F33": -0.62, "F34": -0.63}, "work_function_eV": {"clean": 4.58, "with_it": 4.18}, "d_band_centre_of_the_bonded_atoms_when_clean_eV": -3.3, "largest_move_of_a_slab_atom_Å": 0.38, "wavenumbers_cm-1": "4 28 36 40 50 59 64 76 80 87 89 93 101 102 117 131 144 155 164 173 184 213 239 261 263 274 289 291 343 383 408 416 457 472 479 493 500 500 523 570 612 631 668 677 687 698 718 732 749 809 819 841 843 846 893 947 960 972 977 1005 1041 1055 1056 1072 1076 1101 1118 1146 1153 1166 1176 1213 1221 1227 1240 1264 1290 1297 1324 1335 1370 1380 1397 1408 1428 1441 1466 1516 1564 1597 2898 2919 2923 2957 2963 2993 2999 3004 3019 3039 3043 3058", "structure_Å": "Cu1 0.00 0.00 1.72; C2 1.22 0.74 3.45; H3 2.18 0.38 3.06; C4 0.68 1.84 2.85; H5 1.26 2.31 2.05; C6 -0.52 2.61 3.33; H7 -0.19 3.31 4.12; H8 -0.88 3.24 2.50; C9 -1.71 1.77 3.88; H10 -2.62 2.39 3.80; H11 -1.57 1.57 4.95; C12 -1.95 0.47 3.16; H13 -2.71 0.47 2.37; C14 -1.38 -0.71 3.49; H15 -1.74 -1.61 2.98; C16 -0.39 -0.94 4.60; H17 -0.92 -1.03 5.57; H18 0.08 -1.92 4.43; C19 0.72 0.14 4.74; H20 1.57 -0.33 5.26; H21 0.37 0.95 5.39; O22 5.26 -0.40 1.48; C23 4.41 -1.09 2.22; C24 3.31 -1.65 1.59; C25 2.17 -2.34 2.12; O26 0.96 -2.00 1.96; C27 2.34 -3.64 2.95; F28 1.82 -3.47 4.19; F29 1.65 -4.67 2.39; F30 3.62 -4.03 3.09; C31 4.68 -1.00 3.71; F32 5.83 -1.65 4.02; F33 4.82 0.29 4.10; F34 3.69 -1.54 4.46; Al(s) 1.13 0.66 -0.56; Cu(s) -1.41 0.42 -0.29; Al(s) -0.77 -1.94 0.01; Al(s) 4.00 -0.22 0.09; Cu(s) 3.60 -2.82 -0.20"}}, "notes": ["Whatever has over nine atoms other than H is in a wider cell than the rest. Each energy is taken against its own cell's clean slab."], "doubts": ["Some of these results are doubtful; see the notes after them."], "notes_on_the_results": {"doubts": ["On a rigid slab the saddle has no imaginary mode, so its lowest one is left out of the rates."]}, "run_times": ["a search for a fragment's poses with the learned potential PET-MAD (130 atoms): 2,273 s on 16 vCPUs (AMD EPYC).", "a search for a step's saddles with the learned potential PET-MAD (130 atoms): 1,987 s on 16 vCPUs (AMD EPYC).", "rev-vdW-DF2 search for a saddle and its ends in our DFT code, with the learned potential PET-MAD choosing the steps, 2 runs (130 atoms): 811 to 2,687 s each on 16 vCPUs (AMD EPYC, Intel Xeon).", "rev-vdW-DF2 relaxation of a slab in our DFT code (96 atoms): 142 s on 16 vCPUs (Intel Xeon).", "rev-vdW-DF2 single point on a slab in our DFT code, with a search for lower electronic states, 3 runs (96 to 130 atoms): 40 to 200 s each on 16 vCPUs (AMD EPYC, Intel Xeon).", "r²SCAN+rVV10 single point on a slab in our DFT code, with a search for lower electronic states, 2 runs (96 to 130 atoms): 115 to 136 s each on 16 vCPUs (AMD EPYC, Intel Xeon).", "optB88-vdW single point on a slab in our DFT code, with a search for lower electronic states, 2 runs (96 to 130 atoms): 31 to 53 s each on 16 vCPUs (AMD EPYC).", "RPBE single point on a slab in our DFT code, with a search for lower electronic states, 2 runs (96 to 130 atoms): 27 to 41 s each on 16 vCPUs (AMD EPYC).", "searches for saddles and their ends with a learned potential, and not DFT (130 atoms): 43 s on one shared H100.", "rev-vdW-DF2 force constants of an adsorbate by finite differences in our DFT code, 6 runs (130 atoms): 720 to 2,561 s each on 16 vCPUs (AMD EPYC, Intel Xeon)."]}